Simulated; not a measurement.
{"formula": "La4AlSn3", "space_group": "Pmm2", "property": "altermagnetism and spin splitting", "method": {"name": "r²SCAN", "program": "dft", "known_error": "Its classing of a given order agreed with a second analysis for all 137 antiferromagnets in our tests, so it is as sure as the calculated order and structure."}, "notes": ["The values leave out spin–orbit coupling."], "caution": "The crystal's structure or ground state is in some doubt; see the notes after the results.", "values": {"is_altermagnet": false, "largest_spin_moment_within_a_sphere_μB": 0.18}, "structure": {"cell": {"a": 4.429, "b": 4.779, "c": 11.985}, "sites": [["La", "1a", 0, 0, 0], ["La", "1b", 0, 0.5, 0.4921], ["La", "1c", 0.5, 0, 0.7149], ["La", "1d", 0.5, 0.5, 0.2187], ["Al", "1a", 0, 0, 0.2817], ["Sn", "1b", 0, 0.5, 0.7711], ["Sn", "1c", 0.5, 0, 0.4287], ["Sn", "1d", 0.5, 0.5, 0.9392]], "relaxed_in": "r²SCAN", "starting_structure": "a calculated one from the Alexandria database"}, "ground_state": {"method": "r²SCAN", "program": "dft", "energy_above_hull_meV_per_atom": 39, "magnetic_order": "antiferromagnetic"}, "notes_on_the_results": {"notes": ["In the calculated order, spins are parallel out to 3.96 Å, and opposed in all of the La1–La3 pairs at 4.07 Å and in none of the La1–La4 pairs at 4.18 Å. An element's sites are numbered as they come in the structure. The real crystal's pattern can be another.", "It isn't an altermagnet, since a translation takes one spin's atoms to the other's, which makes the two spins' bands the same at every k-point. None of the orders that were searched is one.", "The remaining notes are on the crystal's structure and ground state.", "DFT often gives a metal weak moments that the real one lacks, so this one's may not be real."]}}